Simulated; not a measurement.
{"formula": "FeTeS", "space_group": "Pmn2_1", "property": "Mössbauer parameters", "of": {"nucleus": "57Fe"}, "method": {"name": "r²SCAN", "program": "dft", "known_error": "In our tests its isomer shifts missed 37 measured ones by 0.07 mm/s on average, and its splittings were typically a quarter off, but far more in FeSi, FeP and FeSe and where d orbitals are nearly degenerate."}, "notes": ["The parameters are for atoms at rest. Velocities are for the γ ray of 14.41 keV. The splitting has the sign of eQVzz, for the excited level's tabulated quadrupole moment Q of +160 mb (Stone, IAEA, INDC(NDS)-0833, 2021).", "The isomer shift is against α-iron, at room temperature, from the density at the nucleus by a straight line that is fitted to the measured shifts of 37 sites.", "Spin–orbit coupling is left out, which can move the gradients at and beside Te. In our tests it moved some heavy elements' by next to nothing, and Bi's in Bi₂Se₃ by over half."], "caution": "The crystal's structure or ground state is in some doubt; see the notes after the results.", "values": {"sites": {"Fe": {"isomer_shift_mm_per_s": 0.41, "quadrupole_splitting_mm_per_s": -0.44, "Vzz_1e21_V_per_m2": -2.61, "asymmetry": 0.25, "Vzz_axis": "along a"}}}, "structure": {"cell": {"a": 3.662, "b": 5.845, "c": 4.852}, "sites": [["Fe", "2a", 0, 0.228, 0], ["Te", "2a", 0, 0.6281, 0.2032], ["S", "2a", 0, 0.8881, 0.7777]], "relaxed_in": "r²SCAN", "starting_structure": "a calculated one from the Open Quantum Materials Database"}, "ground_state": {"method": "r²SCAN", "program": "dft", "energy_above_hull_meV_per_atom": 167, "magnetic_order": "none"}, "notes_on_the_results": {"notes": ["By Löwdin's projections, Fe's d orbitals hold 7.05 electrons, and dxy + dx²−y² − (dxz + dyz)/2 − dz² is −0.07, with z along the axis of Vzz. These counts move charge from anions to cations, so they compare only between sites with like neighbours, and to about 0.03 electron. A positive imbalance makes Vzz more positive, but uneven p orbitals, which aren't counted, often outweigh it.", "The remaining notes are on the crystal's structure and ground state.", "Without spin–orbit coupling, a narrow gap in r²SCAN of a compound of Sb, Te, Hg or Tl can be too wide as well as too narrow."]}, "run_times": {"this_property": ["r²SCAN single point with electric field gradients (6 atoms, 360 k-points): 18 s on 4 vCPUs (AMD EPYC).", "r²SCAN single point (6 atoms, 360 k-points): 18 s on 4 vCPUs (AMD EPYC).", "Together these used 2.4 vCPU-minutes."]}}